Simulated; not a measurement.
{"formula": "Co2Si", "space_group": "Pnma", "property": "dilute substitutional solute", "of": {"solute": "Sn"}, "method": {"name": "r²SCAN supercell, relaxed in a fixed cell and corrected for its strain", "program": "dft", "known_error": "In pure non-magnetic metals, plain r²SCAN missed 22 measured heats of solution by 0.13 eV on average and up to 0.5, 32 changes of volume by 0.6 Å³ and up to 3.8, with transition metals' the worst, and 18 bindings with a vacancy by 0.07 eV and up to 0.2, and all three heats at saturation were 0.3 to 0.7 eV too high; no compound was checked; no magnet was checked in this functional."}, "notes": ["One atom of Sn took the place of one of Si or Co in a ferromagnetic supercell of 72 atoms that repeats every 9.3 Å, and the atoms were relaxed in the fixed cell. Each of three unlike sites was calculated.", "No site between the atoms was calculated. Each relaxation kept its starting symmetry, so a lower form with less would have been missed. Zero-point motion and the entropy of vibrations are left out.", "An element's sites are numbered in the order in which the structure lists them.", "The remaining notes are on the crystal's structure and ground state.", "r²SCAN puts the magnetic metals Cr, Fe and Co too low in energy beside many of their compounds, so one that has been made can seem unstable, most of all where that element is among its competing phases.", "r²SCAN can give a metal moments that are too large, or that the real one lacks, and can choose the wrong order."], "caution": "The crystal's structure or ground state is in some doubt; see the notes after the results.", "structure": {"cell": {"a": 4.853, "b": 3.705, "c": 6.966}, "sites": [["Co", "4c", 0.0353, 0.25, 0.2211], ["Co", "4c", 0.1726, 0.25, 0.5633], ["Si", "4c", 0.201, 0.25, 0.8961]], "relaxed_in": "r²SCAN", "starting_structure": "a measured one from the Crystallography Open Database"}, "values": {"replaces": "Si", "heat_of_solution_from_its_element_eV": 1.6, "chemical_potential_of_the_replaced_atom_for_that_heat_from_its_element_eV": -0.96, "heat_of_solution_at_saturation_eV": 1.6, "change_of_volume_Å3_per_solute_atom": 9.6}, "ground_state": {"method": "r²SCAN", "program": "dft", "energy_above_hull_meV_per_atom": 4, "magnetic_order": "ferromagnetic"}, "notes_on_the_results": {"notes": ["Its heat of solution on Si is 1.60 eV, counted from grey Sn (space group Fd-3m). That is for the growth of the host that favours the solute most, with a chemical potential, counted from the element at 0 K, of −0.96 eV for Si, in equilibrium with solid Co₃Si (structure by analogy). It would be 2.52 eV on Co1 and 3.03 eV on Co2, in the growth that favours each. None of the compounds of Sn that were calculated would form first in that growth, so the heat at saturation is the same. The higher that is, the less dissolves. r²SCAN puts grey tin about 0.1 eV too low beside the metal, which raises a heat that is counted from it.", "Relaxing moves the nearest atoms: 10 Co by 0.04 to 0.15 Å outwards. By the cell's stress and the host's bulk modulus, each atom of Sn would swell the crystal by 9.6 Å³, or 92% of a mean atom's volume. For the fixed cell's strain, 0.06 eV has been taken off its energy there. For so large a misfit, larger cells changed the heats by up to 0.2 eV in our tests. The Sn has next to no moment. It changes the crystal's net moment by −0.19 μB.", "The remaining notes are on the crystal's structure and ground state.", "Learned potentials relaxed some other structures of this formula and put them higher, and DFT didn't calculate them, so one may still be lower."]}, "run_times": {"this_property": ["Choice of a supercell: 2 s on 16 vCPUs (AMD EPYC).", "r²SCAN single point, 3 runs (12 atoms, 1,152 k-points, spin-polarised): 69 s to 2.6 min each on 16 vCPUs (AMD EPYC), summing to 5.5 min.", "r²SCAN single point, 3 runs (72 atoms, 192 k-points, spin-polarised): 10 to 11 min each on 32 vCPUs (AMD EPYC), summing to 31 min.", "r²SCAN relaxation in a fixed cell, 6 runs (72 atoms, 24 k-points, spin-polarised): from 4.2 min to 6.5 min (both of those: 5 steps) on 16 vCPUs (AMD EPYC), summing to 30 min.", "Together these used 26 vCPU-hours.", "Its runs, timed or not, include those on the perfect crystal, but not any shared ones behind its elements' energies and its competing phases."]}}